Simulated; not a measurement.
{"formula": "Fe2Pd8Ag", "space_group": "C2/m", "property": "magnetocrystalline anisotropy and orbital moments", "method": {"name": "r²SCAN with spin–orbit coupling, in the projected form, by second variation, summed by tetrahedra", "program": "dft", "known_error": "On 20 ferromagnetic metals in our tests, given their measured structures and orders, it had the measured easy direction for 16 and the anisotropy constant within a factor of two for 10, but another order can reverse its sign. r²SCAN has no unique form for spins that can tilt. On 60 random magnets with small cells, in the DFT code but with smearing, older PAW data and coarser k-meshes, the spin–orbit part in its multicollinear form, which we trust less, differed from the projected form's by a median of 21%, and had the other sign for 6. In the projected form, second variation came within 10% of self-consistent runs for 56 of the 58 of those that had both."}, "notes": ["The anisotropy field is 2K/M, the magnetic hardness is √(K/μ₀M²), and the bound on the energy product is for a coercivity as large as that field.", "The anisotropy is for 0 K, and includes the dipolar energy. We haven't tested the orbital moments against measurements.", "An element's sites are numbered as they come in the structure.", "The remaining notes are on the crystal's structure and ground state.", "r²SCAN puts the magnetic metals Cr, Fe and Co too low in energy beside many of their compounds, so one that has been made can seem unstable, most of all where that element is among its competing phases.", "r²SCAN can give a metal moments that are too large, or that the real one lacks, and can choose the wrong order."], "structure": {"cell": {"a": 13.851, "b": 3.942, "c": 6.235, "beta": 107.12}, "sites": [["Fe", "4i", 0.2756, 0, 0.3474], ["Pd", "4i", 0.1015, 0, 0.4666], ["Pd", "4i", 0.1824, 0, 0.9174], ["Pd", "4i", 0.3526, 0, 0.7911], ["Pd", "4i", 0.4533, 0, 0.2754], ["Ag", "2a", 0, 0, 0]], "relaxed_in": "r²SCAN", "starting_structure": "a calculated one from the Alexandria database"}, "values": {"anisotropy_constant_MJ_per_m3": 0.63, "anisotropy_energy_meV_per_magnetic_atom": 0.32, "easy_axis": "b", "hard_axis": "[−0.95 0 1]", "direction_is_clear_of_the_k_point_error": true, "anisotropy_field_T": 2.5, "magnetic_hardness_parameter": 1.38, "bound_on_the_energy_product_kJ_per_m3": 83, "spin_magnetisation_T": 0.65, "orbital_moments_μB": {"spins along b": {"Fe": 0.059, "Pd1": 0.035, "Pd2": 0.032, "Pd3": 0.035, "Pd4": 0.032}, "spins along [0.30 0 1]": {"Fe": 0.059, "Pd1": 0.035, "Pd2": 0.034, "Pd3": 0.027, "Pd4": 0.027}}}, "ground_state": {"method": "r²SCAN", "program": "dft", "energy_above_hull_meV_per_atom": 20, "magnetic_order": "ferromagnetic"}, "notes_on_the_results": {"notes": ["Spin–orbit coupling is added to the collinear state by second variation. In r²SCAN the spin moments within atomic spheres are Fe 3.53, Pd1 0.30, Pd2 0.28, Pd3 0.29, Pd4 0.24 μB. The magnetic atoms are taken to be those of Fe.", "The easiest direction is b. Spins along [0.30 0 1] cost 0.322 meV per magnetic atom more, and along [−0.95 0 1], the hardest, 0.432. The barrier between the first two is K = 0.63 MJ/m³, to within about 0.03 from the k-points and how they are summed.", "In meV per magnetic atom, the energy along [0.30 0 1] less that along b is made of +0.312 from spin–orbit coupling in second variation with smearing, −0.027 from removing the smearing and +0.037 from the dipolar fields between the atoms (without a sample's shape). Half the change in each element's spin–orbit energy is Fe +0.107, Pd +0.196, Ag −0.007. That splits what two elements cause together equally between them, and would add up to the first part if second order were exact.", "Orbital moments are means over a site's atoms, projected on orthogonalised (Löwdin) atomic orbitals, in second variation, and positive where parallel to the atom's spin.", "The dipolar part is summed over the spin density of the run without spin–orbit coupling. It leaves out each atom's field on itself, taking an atom to be all the points that lie nearest to it.", "In its projected form, r²SCAN sees the spin density only along the direction that is being tested, so a tilt of the spins away from that direction has no exchange field.", "The finest k-mesh has 2,160 points. The directions' energies are summed on it by tetrahedra, which have no smearing but converge more slowly with the k-mesh. The density, the spin and orbital moments and the elements' shares have a Gaussian smearing of 0.1 eV. The PAW data and the cutoff, of 561 eV, are the defaults of the DFT code."]}, "run_times": {"this_property": ["r²SCAN single point (11 atoms, 270 k-points, spin-polarised): 37 s on 8 vCPUs (Intel Xeon).", "NumPy and SciPy, dipolar sum over the spin density: 4 s on 8 vCPUs (Intel Xeon).", "r²SCAN single point with force-theorem magnetic anisotropy, continued from the converged state (11 atoms, 270 k-points, 2,160-point k-mesh for the non-self-consistent bands, spin-polarised): 7.8 min on 8 vCPUs (Intel Xeon).", "Together these used 68 vCPU-minutes."]}}